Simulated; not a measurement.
{"material": "amorphous SiO₂/largely crystalline HfO₂ with an oxide layer of Pa", "family": "dipole layers between amorphous silica and largely crystalline hafnia", "design": {"dopant": "Pa", "codopant": null, "share": 50}, "added_cations_1e14_per_cm2": {"Pa": 7.26}, "method": "Learned potentials made this structure. NEP89 quenched the two films, and PET-MAD relaxed them, and then, with every mass set to 25 u, melted the middle of the stack at 5000 K, held it at 3200 K for 4.5 ps, cooled it to 1400 K in 9 ps and then to 100 K, and relaxed it. r²SCAN at 500 eV (PAW, Γ point, dipole correction) then relaxed it for up to 12 steps, towards 0.12 eV/Å. Atoms tagged 0 stayed where the potentials put them, and those tagged 2 moved as one body. The undoped stacks' and crystalline oxides' values were calculated beforehand in the DFT code, with the same PAW files. A threshold shift is the vacuum step of a blank, which is the same stack with a layer of HfO₂, less this stack's.", "check_against_measurements": "This method missed its check: for six elements, differences between mean shifts were 0.32 V off, where 0.25 was allowed and predicting no change gives 0.44. That supports a large change's direction, and not its size. The other quantities are unchecked. No measured shift was compared for Pa.", "limits": "There is no silicon channel, gate metal or fixed charge, and the layer was put at the interface by hand. The potentials have no explicit long-range electrostatics. PET-MAD's energies favour large dipoles more than r²SCAN's do, so it probably exaggerates differences between layers. The slab's free faces can set its gap. The melt's height is fixed by an assumed volume for each oxide, which the added thickness mostly repeats.", "note": "This is one small glass. Its step scatters from glass to glass by 0.6 to 1.2 V, depending on the layer, so only the mean of many is a prediction. A state's shares are as the DFT code divides it among the atoms, and another division would give other shares.", "zero_of_the_shifts": "The blank only adds HfO₂ to HfO₂, which should shift nothing, yet its vacuum step lies 0.26 ± 0.05 V from that of the stack with no layer, for an unknown cause. So the zero of these shifts is unsure by about that much, and those from the blank were mostly more negative than the measured ones.", "threshold_shift_of_all_cells_V": {"mean": -0.263, "standard_error": 0.056, "cells": 127, "mean_from_the_stack_with_no_layer": 0.001}, "r2SCAN": {"vacuum_step_hafnia_less_silica_eV": -1.959, "slab_gap_eV": 2.983, "highest_filled_state_shares": {"Si": 0.01, "O": 0.91, "Hf": 0.01, "Pa": 0.07}, "lowest_empty_state_shares": {"Si": 0.0, "O": 0.1, "Hf": 0.0, "Pa": 0.89}, "threshold_shift_V": -0.346, "largest_force_left_eV_per_angstrom": 0.098, "dopants": {"Pa": {"effective_coordination_number": 6.11, "oxygen_bond_angstrom": 2.212, "share_of_its_oxygens_on_Si": 0.31, "share_of_its_oxygens_on_Hf": 0.54}}, "Si_O_Si_bridges": 41, "oxygens_on_one_Si": 14, "O_O_bonds": 0}, "structure_from_the_learned_potentials": {"cell_angstrom": [10.5, 10.5, 30.0], "elements": "Si O Si Si Si O O Si O O Si O O O O O Si O Si O O O O Si O Si Si O O O O Si O O O Si Si Si O O O Si Si Si Si O Si O O O O O O Si O O Si O O O O O O O O O Si O O Si O O Hf Hf O O O O Hf O Hf O O O O O O O Hf O O O O Hf Hf O O O Hf Hf O O Hf Hf O O O Hf O O O O O O O Hf Hf O Hf O O O O O O O O Hf O Hf O Hf Hf O O Hf O Hf O Hf O Hf Hf O O O O Pa O O Pa Pa Pa O O O O O Pa O Pa O O O O O Pa Pa O O O O", "tags": "0001010000011000011101010110001101000011101101101010110000110100111010112122212111221112112122221221222122112211222122111122111212112112212211111111111111111111111111111111", "positions_angstrom": [[4.517, 4.554, 6.291], [3.075, 4.313, 6.984], [4.161, 9.939, 6.308], [5.447, 10.18, 11.114], [8.043, 7.101, 6.374], [4.341, 0.576, 10.312], [4.951, 3.144, 5.634], [3.866, 0.668, 8.789], [1.1, 3.578, 8.651], [8.564, 9.489, 8.739], [5.426, 1.963, 6.651], [9.497, 0.656, 10.629], [3.234, 2.617, 16.794], [9.339, 2.092, 8.379], [1.422, 2.11, 6.544], [8.844, 5.83, 5.777], [1.598, 0.598, 7.124], [5.628, 0.352, 12.587], [1.696, 1.928, 13.402], [2.767, 5.088, 16.363], [9.036, 8.365, 6.435], [4.95, 8.632, 10.986], [6.899, 2.22, 7.217], [10.142, 5.724, 17.202], [2.257, 0.732, 8.603], [4.964, 7.003, 11.068], [8.445, 9.952, 10.318], [7.51, 6.721, 7.871], [4.508, 1.939, 8.005], [8.569, 0.456, 6.482], [0.43, 2.063, 12.413], [9.618, 2.024, 11.492], [5.689, 4.797, 7.398], [9.756, 3.369, 10.574], [2.621, 10.382, 6.088], [6.006, 6.187, 8.17], [9.541, 4.578, 6.492], [8.461, 1.982, 6.998], [8.328, 5.345, 12.372], [5.558, 6.26, 9.728], [8.723, 8.87, 11.532], [9.264, 9.726, 7.272], [2.111, 6.677, 12.358], [1.62, 9.45, 13.458], [1.624, 3.633, 7.098], [0.71, 5.917, 11.888], [9.864, 5.727, 12.871], [5.227, 0.574, 5.836], [0.015, 9.721, 13.353], [0.638, 4.596, 6.233], [10.207, 4.584, 13.972], [5.017, 7.252, 7.449], [8.213, 2.168, 12.262], [9.235, 8.736, 13.098], [9.304, 4.631, 8.126], [4.519, 5.859, 5.3], [5.155, 7.275, 5.823], [0.322, 10.137, 7.317], [6.889, 10.375, 10.394], [2.303, 0.422, 13.217], [6.736, 7.377, 5.439], [10.066, 1.774, 17.029], [4.384, 8.617, 5.401], [4.37, 9.854, 7.947], [1.851, 8.213, 19.095], [7.07, 6.192, 14.573], [6.85, 5.584, 13.078], [8.979, 3.137, 5.976], [7.126, 2.63, 17.407], [10.008, 3.449, 9.011], [2.774, 3.134, 13.322], [1.104, 2.033, 14.937], [3.655, 2.904, 23.18], [1.786, 6.773, 20.563], [8.898, 1.493, 22.695], [3.657, 1.532, 24.654], [1.908, 4.022, 22.878], [7.12, 0.179, 20.783], [0.156, 2.908, 23.175], [6.956, 6.209, 18.192], [5.294, 1.343, 20.537], [5.252, 4.628, 16.815], [5.404, 1.494, 22.694], [3.653, 6.792, 24.625], [3.636, 2.525, 21.13], [0.146, 7.995, 20.996], [8.889, 1.268, 14.754], [1.91, 9.279, 22.866], [5.495, 6.718, 20.532], [7.314, 8.829, 17.1], [7.156, 4.353, 24.699], [0.16, 5.43, 20.991], [3.652, 4.35, 24.7], [0.159, 8.162, 23.146], [5.404, 5.5, 24.264], [8.904, 4.019, 22.883], [5.685, 0.225, 18.654], [3.661, 9.588, 24.684], [8.908, 0.238, 24.272], [0.069, 9.372, 19.163], [5.403, 4.02, 22.888], [0.158, 4.352, 24.693], [7.158, 8.159, 23.15], [3.461, 4.221, 18.161], [0.155, 6.792, 24.618], [5.401, 6.747, 22.672], [1.911, 2.726, 18.987], [8.979, 6.661, 20.543], [5.413, 9.277, 22.869], [1.908, 6.752, 22.668], [7.502, 3.396, 14.826], [6.026, 6.68, 12.227], [7.153, 1.534, 24.656], [0.16, 9.59, 24.684], [0.158, 1.533, 24.645], [8.835, 1.41, 20.489], [3.66, 8.16, 23.148], [7.153, 6.792, 24.627], [0.34, 4.044, 19.489], [4.812, 5.184, 19.465], [8.925, 8.176, 19.163], [3.456, 6.421, 11.427], [8.9, 6.748, 22.669], [7.162, 9.589, 24.69], [7.3, 5.391, 20.6], [3.557, 0.004, 17.014], [0.07, 0.22, 20.65], [1.907, 5.5, 24.257], [5.371, 8.249, 19.206], [7.153, 2.906, 23.181], [0.261, 2.668, 21.051], [7.193, 9.292, 19.286], [8.905, 5.5, 24.259], [3.689, 0.03, 20.398], [7.201, 7.918, 20.995], [5.411, 0.238, 24.273], [1.911, 1.496, 22.693], [2.444, 7.126, 15.822], [8.908, 9.277, 22.867], [1.911, 0.238, 24.27], [4.933, 2.7, 18.888], [1.991, 1.366, 20.564], [3.618, 9.216, 18.651], [4.916, 2.368, 14.88], [1.973, 8.31, 12.349], [8.735, 0.186, 18.79], [9.724, 7.238, 13.442], [9.493, 3.318, 15.539], [4.552, 6.487, 15.006], [5.777, 4.307, 13.172], [6.957, 4.052, 18.937], [6.155, 6.689, 16.413], [5.26, 1.53, 16.954], [3.8, 7.758, 17.163], [3.646, 7.503, 21.022], [2.093, 5.294, 19.244], [2.354, 6.16, 13.891], [1.763, 0.176, 18.817], [6.686, 1.89, 13.673], [9.705, 5.778, 18.784], [3.965, 4.371, 14.657], [6.98, 2.678, 20.875], [6.54, 0.493, 15.595], [0.373, 4.233, 17.272], [8.799, 5.33, 16.391], [8.978, 3.119, 19.291], [1.563, 1.101, 16.894], [8.58, 10.223, 16.125], [8.183, 9.144, 14.257], [0.608, 6.87, 16.649], [0.103, 9.752, 17.032], [2.063, 8.899, 14.91]]}, "structure_after_r2SCAN": {"cell_angstrom": [10.5, 10.5, 30.0], "elements": "Si O Si Si Si O O Si O O Si O O O O O Si O Si O O O O Si O Si Si O O O O Si O O O Si Si Si O O O Si Si Si Si O Si O O O O O O Si O O Si O O O O O O O O O Si O O Si O O Hf Hf O O O O Hf O Hf O O O O O O O Hf O O O O Hf Hf O O O Hf Hf O O Hf Hf O O O Hf O O O O O O O Hf Hf O Hf O O O O O O O O Hf O Hf O Hf Hf O O Hf O Hf O Hf O Hf Hf O O O O Pa O O Pa Pa Pa O O O O O Pa O Pa O O O O O Pa Pa O O O O", "tags": "0001010000011000011101010110001101000011101101101010110000110100111010112122212111221112112122221221222122112211222122111122111212112112212211111111111111111111111111111111", "positions_angstrom": [[4.517, 4.554, 6.291], [3.075, 4.313, 6.984], [4.161, 9.939, 6.308], [5.435, 10.12, 11.084], [8.043, 7.101, 6.374], [4.348, 0.559, 10.312], [4.951, 3.144, 5.634], [3.866, 0.668, 8.789], [1.1, 3.578, 8.651], [8.564, 9.489, 8.739], [5.426, 1.963, 6.651], [9.524, 0.588, 10.588], [3.209, 2.43, 16.613], [9.339, 2.092, 8.379], [1.422, 2.11, 6.544], [8.844, 5.83, 5.777], [1.598, 0.598, 7.124], [5.623, 0.243, 12.574], [1.706, 1.795, 13.316], [2.713, 4.942, 16.218], [9.036, 8.365, 6.435], [4.91, 8.589, 10.949], [6.899, 2.22, 7.217], [10.166, 5.539, 17.047], [2.257, 0.732, 8.603], [4.97, 6.965, 11.045], [8.445, 9.902, 10.309], [7.51, 6.721, 7.871], [4.508, 1.939, 8.005], [8.569, 0.456, 6.482], [0.456, 1.968, 12.325], [9.629, 1.962, 11.426], [5.689, 4.797, 7.398], [9.754, 3.347, 10.574], [2.621, 10.382, 6.088], [6.006, 6.187, 8.17], [9.541, 4.578, 6.492], [8.461, 1.982, 6.998], [8.295, 5.348, 12.391], [5.593, 6.225, 9.73], [8.715, 8.814, 11.523], [9.264, 9.726, 7.272], [2.101, 6.586, 12.226], [1.646, 9.35, 13.344], [1.624, 3.633, 7.098], [0.683, 5.87, 11.742], [9.877, 5.668, 12.782], [5.227, 0.574, 5.836], [0.056, 9.665, 13.251], [0.638, 4.596, 6.233], [10.286, 4.486, 13.818], [5.017, 7.252, 7.449], [8.216, 2.077, 12.189], [9.283, 8.668, 13.059], [9.304, 4.631, 8.126], [4.519, 5.859, 5.3], [5.155, 7.275, 5.823], [0.322, 10.137, 7.317], [6.888, 10.319, 10.392], [2.355, 0.309, 13.121], [6.736, 7.377, 5.439], [10.048, 1.574, 16.889], [4.384, 8.617, 5.401], [4.37, 9.854, 7.947], [1.793, 7.987, 18.952], [6.99, 6.219, 14.613], [6.824, 5.597, 13.11], [8.979, 3.137, 5.976], [7.04, 2.418, 17.236], [10.008, 3.449, 9.011], [2.796, 2.986, 13.259], [1.062, 1.873, 14.833], [3.559, 2.673, 23.015], [1.704, 6.542, 20.406], [8.802, 1.262, 22.53], [3.561, 1.301, 24.489], [1.811, 3.791, 22.713], [7.036, -0.032, 20.639], [0.06, 2.676, 23.01], [6.949, 5.985, 18.034], [5.198, 1.138, 20.383], [5.153, 4.532, 16.697], [5.307, 1.262, 22.529], [3.556, 6.561, 24.46], [3.535, 2.314, 20.946], [0.062, 7.77, 20.823], [8.749, 1.193, 14.689], [1.814, 9.048, 22.701], [5.418, 6.491, 20.392], [7.147, 8.671, 16.99], [7.059, 4.121, 24.533], [0.061, 5.197, 20.831], [3.556, 4.119, 24.535], [0.062, 7.931, 22.981], [5.307, 5.269, 24.099], [8.808, 3.788, 22.718], [5.51, -0.017, 18.551], [3.565, 9.357, 24.519], [8.812, 0.006, 24.107], [0.014, 9.12, 19.029], [5.307, 3.789, 22.723], [0.061, 4.121, 24.528], [7.062, 7.928, 22.985], [3.4, 4.037, 17.986], [0.058, 6.561, 24.453], [5.305, 6.516, 22.507], [1.817, 2.467, 18.785], [8.89, 6.44, 20.371], [5.316, 9.046, 22.704], [1.811, 6.521, 22.503], [7.603, 3.388, 14.585], [6.025, 6.698, 12.23], [7.056, 1.303, 24.49], [0.063, 9.358, 24.519], [0.061, 1.302, 24.48], [8.727, 1.212, 20.316], [3.563, 7.928, 22.983], [7.056, 6.561, 24.462], [0.259, 3.827, 19.326], [4.758, 4.972, 19.309], [8.831, 7.99, 19.017], [3.472, 6.333, 11.35], [8.803, 6.517, 22.504], [7.066, 9.358, 24.524], [7.218, 5.18, 20.449], [3.445, -0.148, 16.906], [-0.071, 0.004, 20.468], [1.811, 5.269, 24.092], [5.288, 7.992, 19.04], [7.056, 2.675, 23.016], [0.182, 2.443, 20.876], [7.078, 9.073, 19.158], [8.809, 5.269, 24.094], [3.589, -0.193, 20.311], [7.109, 7.704, 20.836], [5.314, 0.007, 24.108], [1.815, 1.264, 22.528], [2.421, 6.994, 15.65], [8.811, 9.046, 22.702], [1.814, 0.007, 24.105], [4.896, 2.504, 18.712], [1.894, 1.149, 20.415], [3.548, 9.07, 18.549], [5.041, 2.339, 14.831], [1.979, 8.218, 12.232], [8.578, 0.005, 18.579], [9.79, 7.171, 13.399], [9.499, 3.2, 15.342], [4.457, 6.398, 14.902], [5.728, 4.333, 13.166], [6.858, 3.866, 18.773], [5.954, 6.697, 16.402], [5.178, 1.331, 16.812], [3.781, 7.631, 17.021], [3.562, 7.273, 20.861], [2.05, 5.04, 19.132], [2.329, 6.028, 13.751], [1.69, -0.067, 18.702], [6.744, 1.736, 13.628], [9.708, 5.621, 18.616], [3.96, 4.275, 14.54], [6.877, 2.47, 20.683], [6.486, 0.331, 15.487], [0.378, 4.038, 17.132], [8.872, 5.134, 16.184], [8.88, 2.947, 19.146], [1.507, 0.964, 16.814], [8.547, 10.112, 16.144], [8.289, 9.072, 14.272], [0.621, 6.703, 16.522], [0.006, 9.546, 16.912], [2.056, 8.779, 14.798]]}, "run_times": ["melt and quench of 2 cells with the learned potential PET-MAD, 64 runs (172 atoms): 2,159 to 5,336 s each on 4 vCPUs (AMD EPYC, Intel Xeon).", "r²SCAN relaxation, 128 runs (172 atoms): 265 to 5,356 s each on 16 vCPUs (AMD EPYC, Intel Xeon).", "HSE06 single point, 4 runs (172 atoms): 489 to 1,378 s each on 16 vCPUs (AMD EPYC, Intel Xeon)."]}